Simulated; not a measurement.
{"formula": "Li7MoO6", "space_group": "P1", "property": "relaxed structure and formation energy", "method": {"name": "r²SCAN+U (U = 2.7 eV on Mo)", "program": "dft", "known_error": "On oxides and halides with a U in our tests, it missed measured formation enthalpies by 0.03 eV per atom and volumes by 1% on average. Its competing phases and elements may have used any of our builds. Put on one zero, their energies agreed within 0.13 meV per atom in nine of ten, but about one magnetic run in fifty ended in another state."}, "notes": ["A learned potential took the relaxation's first steps, and DFT finished it. No distortion of lower symmetry was looked for, except any that an order of spins or orbitals brings, so the crystal may be unstable against one.", "The hull is built from a list of measured and predicted phases of these elements, in the same method. Most of those were relaxed by a learned potential and then loosely by DFT, which in a few left the potential's cell as it was.", "The energies of the metals with a U, and of O₂, F₂ and Cl₂, each have a shift that is fitted to measured formation enthalpies.", "A label such as Li1 counts that element's sites, in the structure's order.", "The formation energy is relative to bcc Li, Mo's fitted energy and O₂'s fitted energy.", "Our list of phases has no other structure of this formula, so none was compared.", "The gap in r²SCAN+U may be too narrow, but a U on Mo or W can also open a gap in a crystal that is really a metal.", "r²SCAN+U can choose the wrong magnetic order, or give one to a crystal that really has none.", "A U can give moments to a compound with one d electron that really has none, as it does the metal SrVO₃, and VO₂, whose ions really pair.", "With a U, an order of the d orbitals can distort a crystal far more than it really does."], "caution": "Some of these results are doubtful; see the notes after them.", "structure": {"cell": {"a": 5.426, "b": 5.534, "c": 5.716, "alpha": 91.43, "beta": 117.28, "gamma": 119}, "sites": [["Li", "1a", 0, 0, 0], ["Li", "1a", 0.061, 0.143, 0.6123], ["Li", "1a", 0.1238, 0.4061, 0.3043], ["Li", "1a", 0.4508, 0.9329, 0.6353], ["Li", "1a", 0.572, 0.1555, 0.3019], ["Li", "1a", 0.6797, 0.5278, 0.616], ["Li", "1a", 0.8679, 0.7172, 0.3057], ["Mo", "1a", 0.287, 0.6381, 0.9591], ["O", "1a", 0.1146, 0.8514, 0.7192], ["O", "1a", 0.1865, 0.7603, 0.2076], ["O", "1a", 0.4137, 0.5701, 0.7156], ["O", "1a", 0.4219, 0.4116, 0.204], ["O", "1a", 0.7738, 0.0072, 0.2029], ["O", "1a", 0.8411, 0.2721, 0.7153]], "relaxed_in": "r²SCAN+U (U = 2.7 eV on Mo)", "before_relaxation": {"source": "a calculated one from the Alexandria database", "space_group": "R3", "cell": {"a": 5.595, "c": 14.691}, "sites": [["Li", "3a", 0, 0, 0], ["Li", "9b", 0.008, 0.3879, 0.4597], ["Li", "9b", 0.0143, 0.7276, 0.5658], ["Mo", "3a", 0, 0, 0.347], ["O", "9b", 0.0478, 0.674, 0.0945], ["O", "9b", 0.0545, 0.3543, 0.9317]]}}, "values": {"formation_energy_eV_per_atom": -2.101, "energy_above_hull_meV_per_atom": 43, "band_gap_eV": 1.36, "gap_is_direct": false, "least_direct_gap_eV": 1.4, "density_g_per_cm3": 3.16, "volume_Å3_per_atom": 9.04, "magnetic_order": "ferromagnetic", "kind_of_order_is_decided_in_this_method": false, "net_moment_μB_per_formula_unit": 1.0, "dimensions_of_bonding": 3, "is_polar": true, "nearest_neighbours_Å": {"Li–O": 1.84, "Mo–O": 1.91}, "neighbours": {"Li1": "6 O at 2.04 to 2.48 Å and 6 Li at 2.40 to 2.56 Å [LiO₆ octahedron, uneven bonds, angles 74 to 100°]", "Li2, Li3, Li4, Li5 and Li7": "4 O at 1.84 to 2.07 Å [LiO₄, with angles of 87 to 140°; more O from 2.79 Å]", "Li6": "4 O at 1.88 to 1.99 Å [LiO₄ tetrahedron, angles 92 to 126°]", "Mo": "6 O at 1.91 to 2.08 Å [MoO₆ octahedron, angles 87 to 97°]", "O1 and O4": "5 Li at 1.84 to 2.23 Å and 1 Mo at 2.03 Å", "O2": "1 Mo at 1.95 Å and 5 Li at 1.96 to 2.11 Å", "O3": "5 Li (4 at 1.88 to 2.03 and 1 at 2.48 Å) and 1 Mo at 1.91 Å", "O5": "5 Li at 1.90 to 2.05 Å and 1 Mo at 2.08 Å", "O6": "5 Li (4 at 1.85 to 1.99 and 1 at 2.40 Å) and 1 Mo at 1.98 Å"}, "shortest_distances_of_other_pairs_Å": {"Li–Li": 2.33, "Li–Mo": 2.64}, "lowest_mixture_of_other_formulas": [{"formula": "Li8MoO6", "space_group": "R-3", "share_of_atoms": 0.536, "formation_energy_eV_per_atom": -2.091, "structure_is_by_analogy": true}, {"formula": "Li4MoO5", "space_group": "C2/c", "share_of_atoms": 0.357, "formation_energy_eV_per_atom": -2.256, "structure_is_from": "OQMD"}, {"formula": "Li2O", "space_group": "Fm-3m", "share_of_atoms": 0.107, "formation_energy_eV_per_atom": -2.031, "structure_is_from": "the Materials Project"}], "energy_above_that_mixture_meV_per_atom": 43}, "notes_on_the_results": {"notes": ["The lowest orders that were compared lie within 1 meV per magnetic atom of each other, so in this method the crystal would order only below about 10 K, if at all, unless other pairs of spins couple more strongly.", "The crystal's relaxation began in space group R3 with 14 atoms in the primitive cell, and didn't keep that symmetry.", "Through its 4 to 6 O, each Li shares edges with 4 to 6 Li and 1 to 3 Mo, and corners with 8 to 12 Li (Li–O–Li 86 to 154°) and 0 to 2 Mo. Through its 6 O, Mo shares edges with 9 Li, and corners with 12 Li.", "The Li₄MoO₅ in the mixture lies 11 meV per atom below a measured form, which is in space group P-1 (COD 1535531).", "The magnetic order is undecided, since the lowest states are too close to rank with confidence.", "The gap depends on the order: in r²SCAN+U and on the same k-points, another state, with opposed spins and no net moment, has a gap that is 0.14 eV wider.", "Occupations of the d shells' natural orbitals, out of 1 for each spin, with U = 2.7 eV on Mo: Mo, majority 0.99, 0.41, 0.38, 0.34, 0.33 and minority 0.38 × 2, 0.30, 0.29, 0.24.", "The electrons with a U may settle in several states, and this is the lowest that a search found in this cell. The orbitals with a U have less symmetry than the starting structure, and the atoms were free to follow.", "The band gap is indirect, from a point near k = (0, 0.13, −0.48) to the zone-boundary point k = (0.5, 0, 0). Both edges of the gap belong to the majority spin. The least direct gap within one spin lies at a point near k = (−0.48, 0.14, 0.01). Here k is in the reciprocal axes of the conventional cell."]}, "run_times": {"relaxation_and_ground_state": ["The learned potential PET-MAD, first guess at the structure, which DFT may not use (14 atoms): 10 s on 4 vCPUs (AMD EPYC).", "r²SCAN+U single point (14 atoms, 4×4×4 k-mesh, spin-polarised): 15 s on 4 vCPUs (Intel Xeon).", "r²SCAN+U search for the lowest filling of the orbitals, 3 runs (14 atoms, spin-polarised, light settings): from 10 s (3×3×3 k-mesh) to 3.0 min (25 k-points) on 4 vCPUs, summing to 4.1 min.", "r²SCAN+U single point, 13 runs (14 atoms): from 4 s (48 k-points, light settings) to 42 s (4×4×4 k-mesh, spin-polarised) on 4 vCPUs, summing to 2.8 min.", "r²SCAN+U single point, 8 runs (28 atoms, spin-polarised): from 5 s (24 k-points, light settings) to 24 s (196 k-points) on 16 vCPUs, summing to 69 s.", "r²SCAN+U relaxation, 5 runs (14 atoms, spin-polarised): from 11 s (80 k-points, 6 steps) to 42 s (7×7×7 k-mesh, 2 steps) on 16 vCPUs, summing to 2.5 min.", "r²SCAN+U single point with band energies, 3 runs (14 atoms, 392 k-points, spin-polarised): from 40 s (bands at 59 k-points) to 51 s (bands at 261 k-points) on 16 vCPUs (Intel Xeon), summing to 2.2 min.", "Together these used 2.0 vCPU-hours."]}}